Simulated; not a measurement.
{"series": "On amorphous Al₂O₃ with 7.2 F per nm², BL₃ hands one L to one Al atom, and leaves with one of the surface's halogen atoms", "what_changes": "the ligand L", "about": "These values are gathered from the members' own records, and the series may have further members that aren't given here. A pair of members is compared in the methods that have both. The methods disagree on it if two put it in opposite orders, each by more than any stated margin, and it's otherwise too close to tell if one is within that margin. Signs are counted likewise. A percentage is null where the mean size is within the margin. Agreement between methods doesn't show that they're right.", "quantities": [{"quantity": "the barrier from the lowest earlier minimum on the surface to the saddle, in eV", "methods_and_checks": ["A model of a step in thermal atomic layer etching. Materials and reagents are varied systematically, so this pair needn't be a known or workable etch. A star marks what is bound to the surface. Each gas is the one written molecule, though some would condense or form dimers, as those of Al and Ga do strongly. Plane-wave PAW DFT on slabs in the DFT code, with no zero-point terms. A learned potential proposed the structures, r²SCAN+rVV10 converged them, and any other method is a single point on those. This sort missed our check against the temperatures at which chlorosilanes begin to exchange Cl for F on fluoride powders, which tests only an order. Over 14 cases, the path's highest point over the free reagent in r²SCAN+rVV10 put 16 of 22 like pairs (73%) in the measured order, where the mark was 75% and chance gives 50%. No other reagent or sort of surface was tested. Si(CH₃)₄, which doesn't react, lay above SiCl₄ on 5 of the 5 fluorides that have both values, where the mark was 5 of 6. No single step's measured barrier was found. RPBE has no dispersion term, so can put a state that dispersion binds, as it does a large adsorbed molecule, far too high. The methods' agreement is therefore also counted without it. A search with twice the effort and another seed led DFT to a highest saddle or a product over 0.1 eV lower in 8 of 28 repeated cases (by up to 1.19 eV), and to another sort of outcome in 3. On bare oxides alone, it found a lower one in 4 of 7. "], "members": [{"member": "Br", "note": "No reliable value was found."}, {"member": "CH₃", "note": "F* + B(CH₃)₃ → CH₃* + BF(CH₃)₂. B goes to a terminal F of the same Al atom. In r²SCAN+rVV10 this path's own products lie 0.1 eV above the saddle. It's on the prepared surface, which can rebuild to a lower form. Its own record lists a doubt.", "r²SCAN+rVV10": 0.63, "HSE06-D3(BJ)": 0.66, "rev-vdW-DF2": 0.63, "RPBE": 0.62, "ωB97M-V": 0.68}, {"member": "Cl", "note": "F* + BCl₃ → Cl* + BFCl₂. B goes to a terminal F of the same Al atom. Another pose relaxed to a reacted state, so there may be an easier way. It's on the prepared surface, which can rebuild to a lower form. Its own record lists a doubt.", "r²SCAN+rVV10": 0.22, "HSE06-D3(BJ)": 0.24, "rev-vdW-DF2": 0.24, "RPBE": 0.32, "ωB97M-V": 0.2}], "agreement": {"margin": 0.03, "all methods but RPBE": {"on_each_member's_sign": {"agree": 2, "disagree": 0}, "on_each_pair's_order": {"agree": 1, "disagree": 0}}, "all methods": {"on_each_member's_sign": {"agree": 2, "disagree": 0}, "on_each_pair's_order": {"agree": 1, "disagree": 0}}, "HSE06-D3(BJ) against r²SCAN+rVV10": {"on_each_member's_sign": {"agree": 2, "disagree": 0}, "on_each_pair's_order": {"agree": 1, "disagree": 0}, "mean_difference": 0.025, "mean_absolute_difference_as_percent_of_the_mean_size": 5.9, "mean_absolute_difference_in_changes_between_members_as_percent_of_their_mean_size": 2.4}, "rev-vdW-DF2 against r²SCAN+rVV10": {"on_each_member's_sign": {"agree": 2, "disagree": 0}, "on_each_pair's_order": {"agree": 1, "disagree": 0}, "mean_difference": 0.01, "mean_absolute_difference_as_percent_of_the_mean_size": 2.4, "mean_absolute_difference_in_changes_between_members_as_percent_of_their_mean_size": 4.9}, "ωB97M-V against r²SCAN+rVV10": {"on_each_member's_sign": {"agree": 2, "disagree": 0}, "on_each_pair's_order": {"agree": 1, "disagree": 0}, "mean_difference": 0.015, "mean_absolute_difference_as_percent_of_the_mean_size": 8.2, "mean_absolute_difference_in_changes_between_members_as_percent_of_their_mean_size": 17.1}, "RPBE against r²SCAN+rVV10": {"on_each_member's_sign": {"agree": 2, "disagree": 0}, "on_each_pair's_order": {"agree": 1, "disagree": 0}, "mean_difference": 0.045, "mean_absolute_difference_as_percent_of_the_mean_size": 12.9, "mean_absolute_difference_in_changes_between_members_as_percent_of_their_mean_size": 26.8}}}, {"quantity": "the largest rise on the whole way from the reactants to the products, any desorption included, in eV", "methods_and_checks": ["A model of a step in thermal atomic layer etching. Materials and reagents are varied systematically, so this pair needn't be a known or workable etch. A star marks what is bound to the surface. Each gas is the one written molecule, though some would condense or form dimers, as those of Al and Ga do strongly. Plane-wave PAW DFT on slabs in the DFT code, with no zero-point terms. A learned potential proposed the structures, r²SCAN+rVV10 converged them, and any other method is a single point on those. This sort missed our check against the temperatures at which chlorosilanes begin to exchange Cl for F on fluoride powders, which tests only an order. Over 14 cases, the path's highest point over the free reagent in r²SCAN+rVV10 put 16 of 22 like pairs (73%) in the measured order, where the mark was 75% and chance gives 50%. No other reagent or sort of surface was tested. Si(CH₃)₄, which doesn't react, lay above SiCl₄ on 5 of the 5 fluorides that have both values, where the mark was 5 of 6. No single step's measured barrier was found. RPBE has no dispersion term, so can put a state that dispersion binds, as it does a large adsorbed molecule, far too high. The methods' agreement is therefore also counted without it. A search with twice the effort and another seed led DFT to a highest saddle or a product over 0.1 eV lower in 8 of 28 repeated cases (by up to 1.19 eV), and to another sort of outcome in 3. On bare oxides alone, it found a lower one in 4 of 7. "]}, {"quantity": "the saddle's energy from the gas, in eV", "methods_and_checks": ["A model of a step in thermal atomic layer etching. Materials and reagents are varied systematically, so this pair needn't be a known or workable etch. A star marks what is bound to the surface. Each gas is the one written molecule, though some would condense or form dimers, as those of Al and Ga do strongly. Plane-wave PAW DFT on slabs in the DFT code, with no zero-point terms. A learned potential proposed the structures, r²SCAN+rVV10 converged them, and any other method is a single point on those. This sort missed our check against the temperatures at which chlorosilanes begin to exchange Cl for F on fluoride powders, which tests only an order. Over 14 cases, the path's highest point over the free reagent in r²SCAN+rVV10 put 16 of 22 like pairs (73%) in the measured order, where the mark was 75% and chance gives 50%. No other reagent or sort of surface was tested. Si(CH₃)₄, which doesn't react, lay above SiCl₄ on 5 of the 5 fluorides that have both values, where the mark was 5 of 6. No single step's measured barrier was found. RPBE has no dispersion term, so can put a state that dispersion binds, as it does a large adsorbed molecule, far too high. The methods' agreement is therefore also counted without it. A search with twice the effort and another seed led DFT to a highest saddle or a product over 0.1 eV lower in 8 of 28 repeated cases (by up to 1.19 eV), and to another sort of outcome in 3. On bare oxides alone, it found a lower one in 4 of 7. "]}, {"quantity": "the adsorption energy, in eV", "methods_and_checks": ["A model of a step in thermal atomic layer etching. Materials and reagents are varied systematically, so this pair needn't be a known or workable etch. A star marks what is bound to the surface. Each gas is the one written molecule, though some would condense or form dimers, as those of Al and Ga do strongly. Plane-wave PAW DFT on slabs in the DFT code, with no zero-point terms. A learned potential proposed the structures, r²SCAN+rVV10 converged them, and any other method is a single point on those. This sort missed our check against the temperatures at which chlorosilanes begin to exchange Cl for F on fluoride powders, which tests only an order. Over 14 cases, the path's highest point over the free reagent in r²SCAN+rVV10 put 16 of 22 like pairs (73%) in the measured order, where the mark was 75% and chance gives 50%. No other reagent or sort of surface was tested. Si(CH₃)₄, which doesn't react, lay above SiCl₄ on 5 of the 5 fluorides that have both values, where the mark was 5 of 6. No single step's measured barrier was found. RPBE has no dispersion term, so can put a state that dispersion binds, as it does a large adsorbed molecule, far too high. The methods' agreement is therefore also counted without it. A search with twice the effort and another seed led DFT to a highest saddle or a product over 0.1 eV lower in 8 of 28 repeated cases (by up to 1.19 eV), and to another sort of outcome in 3. On bare oxides alone, it found a lower one in 4 of 7. "], "members": [{"member": "Br", "note": "F* + BBr₃ → Br* + BFBr₂. The gas is bound as an adduct, by its B to the surface's F. A ligand has all but passed to the surface. It's on the prepared surface, which can rebuild to a lower form. Its own record lists a doubt.", "r²SCAN+rVV10": -0.7, "HSE06-D3(BJ)": -0.84, "rev-vdW-DF2": -0.59, "RPBE": 0.12, "ωB97M-V": -0.72}, {"member": "CH₃", "note": "F* + B(CH₃)₃ → CH₃* + BF(CH₃)₂. It's on the prepared surface, which can rebuild to a lower form. Its own record lists a doubt.", "r²SCAN+rVV10": -0.48, "HSE06-D3(BJ)": -0.49, "rev-vdW-DF2": -0.37, "RPBE": 0.29, "ωB97M-V": -0.5}, {"member": "Cl", "note": "F* + BCl₃ → Cl* + BFCl₂. The gas is bound as an adduct, by its B to the surface's F. It's on the prepared surface, which can rebuild to a lower form. Its own record lists a doubt.", "r²SCAN+rVV10": -0.57, "HSE06-D3(BJ)": -0.59, "rev-vdW-DF2": -0.4, "RPBE": 0.24, "ωB97M-V": -0.55}], "agreement": {"margin": 0.03, "all methods but RPBE": {"on_each_member's_sign": {"agree": 3, "disagree": 0}, "on_each_pair's_order": {"agree": 2, "disagree": 0, "too_close_to_tell": 1}}, "all methods": {"on_each_member's_sign": {"agree": 0, "disagree": 3}, "on_each_pair's_order": {"agree": 2, "disagree": 0, "too_close_to_tell": 1}}, "HSE06-D3(BJ) against r²SCAN+rVV10": {"on_each_member's_sign": {"agree": 3, "disagree": 0}, "on_each_pair's_order": {"agree": 3, "disagree": 0}, "mean_difference": -0.0567, "mean_absolute_difference_as_percent_of_the_mean_size": 9.7, "mean_absolute_difference_in_changes_between_members_as_percent_of_their_mean_size": 59.1}, "rev-vdW-DF2 against r²SCAN+rVV10": {"on_each_member's_sign": {"agree": 3, "disagree": 0}, "on_each_pair's_order": {"agree": 2, "disagree": 0, "too_close_to_tell": 1}, "mean_difference": 0.13, "mean_absolute_difference_as_percent_of_the_mean_size": 22.3, "mean_absolute_difference_in_changes_between_members_as_percent_of_their_mean_size": 27.3}, "ωB97M-V against r²SCAN+rVV10": {"on_each_member's_sign": {"agree": 3, "disagree": 0}, "on_each_pair's_order": {"agree": 3, "disagree": 0}, "mean_difference": -0.00667, "mean_absolute_difference_as_percent_of_the_mean_size": 3.4, "mean_absolute_difference_in_changes_between_members_as_percent_of_their_mean_size": 18.2}, "RPBE against r²SCAN+rVV10": {"on_each_member's_sign": {"agree": 0, "disagree": 3}, "on_each_pair's_order": {"agree": 3, "disagree": 0}, "mean_difference": 0.8, "mean_absolute_difference_as_percent_of_the_mean_size": 137.1, "mean_absolute_difference_in_changes_between_members_as_percent_of_their_mean_size": 22.7}}}, {"quantity": "the reaction energy, in eV", "methods_and_checks": ["A model of a step in thermal atomic layer etching. Materials and reagents are varied systematically, so this pair needn't be a known or workable etch. A star marks what is bound to the surface. Each gas is the one written molecule, though some would condense or form dimers, as those of Al and Ga do strongly. Plane-wave PAW DFT on slabs in the DFT code, with no zero-point terms. A learned potential proposed the structures, r²SCAN+rVV10 converged them, and any other method is a single point on those. This sort missed our check against the temperatures at which chlorosilanes begin to exchange Cl for F on fluoride powders, which tests only an order. Over 14 cases, the path's highest point over the free reagent in r²SCAN+rVV10 put 16 of 22 like pairs (73%) in the measured order, where the mark was 75% and chance gives 50%. No other reagent or sort of surface was tested. Si(CH₃)₄, which doesn't react, lay above SiCl₄ on 5 of the 5 fluorides that have both values, where the mark was 5 of 6. No single step's measured barrier was found. RPBE has no dispersion term, so can put a state that dispersion binds, as it does a large adsorbed molecule, far too high. The methods' agreement is therefore also counted without it. A search with twice the effort and another seed led DFT to a highest saddle or a product over 0.1 eV lower in 8 of 28 repeated cases (by up to 1.19 eV), and to another sort of outcome in 3. On bare oxides alone, it found a lower one in 4 of 7. "], "members": [{"member": "Br", "note": "F* + BBr₃ → Br* + BFBr₂. It's on the prepared surface, which can rebuild to a lower form. Its own record lists a doubt.", "r²SCAN+rVV10": -0.44, "HSE06-D3(BJ)": -0.51, "rev-vdW-DF2": -0.38, "RPBE": -0.3, "ωB97M-V": -0.5}, {"member": "CH₃", "note": "F* + B(CH₃)₃ → CH₃* + BF(CH₃)₂. It's on the prepared surface, which can rebuild to a lower form. The surface after is in the lowest form that was found with the ligand on that atom, and not the path's own. In that form the metal atom has moved by 2.9 Å, and the value includes that. Its own record lists a doubt.", "r²SCAN+rVV10": 0.18, "rev-vdW-DF2": -0.02, "RPBE": -0.2, "HSE06-D3(BJ)": 0.16, "ωB97M-V": 0.02}, {"member": "Cl", "note": "F* + BCl₃ → Cl* + BFCl₂. It's on the prepared surface, which can rebuild to a lower form. Its own record lists a doubt.", "r²SCAN+rVV10": -0.37, "HSE06-D3(BJ)": -0.42, "rev-vdW-DF2": -0.31, "RPBE": -0.25, "ωB97M-V": -0.41}], "agreement": {"margin": 0.03, "all methods but RPBE": {"on_each_member's_sign": {"agree": 2, "disagree": 0, "too_close_to_tell": 1}, "on_each_pair's_order": {"agree": 3, "disagree": 0}}, "all methods": {"on_each_member's_sign": {"agree": 2, "disagree": 1}, "on_each_pair's_order": {"agree": 3, "disagree": 0}}, "HSE06-D3(BJ) against r²SCAN+rVV10": {"on_each_member's_sign": {"agree": 3, "disagree": 0}, "on_each_pair's_order": {"agree": 3, "disagree": 0}, "mean_difference": -0.0467, "mean_absolute_difference_as_percent_of_the_mean_size": 14.1, "mean_absolute_difference_in_changes_between_members_as_percent_of_their_mean_size": 8.1}, "rev-vdW-DF2 against r²SCAN+rVV10": {"on_each_member's_sign": {"agree": 2, "disagree": 0, "too_close_to_tell": 1}, "on_each_pair's_order": {"agree": 3, "disagree": 0}, "mean_difference": -0.0267, "mean_absolute_difference_as_percent_of_the_mean_size": 32.3, "mean_absolute_difference_in_changes_between_members_as_percent_of_their_mean_size": 41.9}, "ωB97M-V against r²SCAN+rVV10": {"on_each_member's_sign": {"agree": 2, "disagree": 0, "too_close_to_tell": 1}, "on_each_pair's_order": {"agree": 3, "disagree": 0}, "mean_difference": -0.0867, "mean_absolute_difference_as_percent_of_the_mean_size": 26.3, "mean_absolute_difference_in_changes_between_members_as_percent_of_their_mean_size": 19.4}, "RPBE against r²SCAN+rVV10": {"on_each_member's_sign": {"agree": 2, "disagree": 1}, "on_each_pair's_order": {"agree": 3, "disagree": 0}, "mean_difference": -0.04, "mean_absolute_difference_as_percent_of_the_mean_size": 64.6, "mean_absolute_difference_in_changes_between_members_as_percent_of_their_mean_size": 83.9}}}]}